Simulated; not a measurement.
{"formula": "Ag2ZnSiO4", "space_group": "Pc", "property": "core-level shift in X-ray photoemission", "of": {"line": "Si 2p", "reference": "silicon, in space group 227"}, "method": {"name": "r²SCAN without spin–orbit coupling, with a core electron taken out of one atom in a supercell of 64 atoms, and the valence electrons relaxed (ΔSCF). Our own script subtracts the reference crystal's result", "program": "VASP 6.6.1, with our DFT code and pydefect 0.10.1 for a charged supercell's images", "known_error": "In our tests on 16 lines of oxides with a gap, 11 shifts were 0.4 to 1.5 eV above the measured ones, by 1.1 on average, and the others, which were Ti's and those of the narrow-gap Bi₂O₂Se, were up to 0.8 below them."}, "notes": ["The hole leaves the supercell charged. The screening part includes a correction of +0.55 eV for its periodic images, with the electrons' permittivity of 4.0 to 4.1 that our DFT code gives in r²SCAN.", "Where Si is bonded to oxygen or fluorine, as here, its line is less sure than usual. In our tests on oxides, a second code's shifts differed from VASP's by 0.3 to 0.5 eV.", "Counted from the valence band's top, as the known error's measurements of such crystals are too, a shift tells as much of that top as of the atom's charge. Counted from the Fermi level, as most spectra are, the line would lie higher by up to that top's real distance from the conduction band. The top is r²SCAN's, whose error differs between kinds of state, so a small shift between two crystals with unlike tops may be the functional's.", "The reference is counted from its valence band's top, so the shift is higher than it would be from its Fermi level, by up to its gap. The reference's hole is corrected for its periodic images, and that is subtracted with it.", "A positive shift is a higher binding energy than the reference's. The initial-state part is from the level's depth in the ground state, and the screening part is positive where the hole is screened less well than in the reference. Satellites, vibrations and surfaces are left out.", "The level's depth is from the crystal's own cell, and the screening part from two runs of the supercell with the same settings, with the hole and without. There the hole's atom is a species of its own, and the others may have softer PAW files.", "The reference was calculated at its measured structure.", "The remaining notes are on the crystal's structure and ground state.", "r²SCAN puts Cu's and Ag's filled d levels too high, so such a compound's gap is typically 0.8 to 1.5 eV too narrow, and can close."], "values": {"binding_energy_from_the_valence_band_top_eV": 99.76, "binding_energy_shift_eV": 0.97, "initial_state_part_eV": -0.83, "screening_part_eV": 1.8, "counted_from": "the valence band's top", "reference_counted_from": "the valence band's top"}, "structure": {"cell": {"a": 5.468, "b": 5.454, "c": 8.779, "beta": 127.53}, "sites": [["Ag", "2a", 0, 0.1992, 0], ["Ag", "2a", 0.2194, 0.2986, 0.7348], ["Zn", "2a", 0.4805, 0.1912, 0.4919], ["Si", "2a", 0.7337, 0.3117, 0.2436], ["O", "2a", 0.0643, 0.2892, 0.2812], ["O", "2a", 0.4735, 0.154, 0.0509], ["O", "2a", 0.6248, 0.4012, 0.7109], ["O", "2a", 0.7683, 0.2069, 0.4305]], "relaxed_in": "r²SCAN", "starting_structure": "a measured one from the Crystallography Open Database"}, "ground_state": {"method": "r²SCAN", "program": "our DFT code", "energy_above_hull_meV_per_atom": 15, "magnetic_order": "none"}, "run_times": {"this_property": ["Our DFT code, r²SCAN DFPT permittivity and Born charges with their ground state (16 atoms, 150 k-points, 600-point k-mesh for the field's response in a reduced basis): 9.2 min on 16 vCPUs (Intel Xeon).", "Our DFT code, r²SCAN DFPT permittivity and Born charges with their ground state (2 atoms, 9×9×9 k-mesh, 10×10×10 k-mesh for the field's response in a reduced basis): 9 s on 4 vCPUs (Intel Xeon).", "pydefect, image-charge correction, 2 runs: 1 to 2 s each on 4 vCPUs.", "Its runs, timed or not, include those on its reference."]}}